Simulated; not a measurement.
{"material": "amorphous Si₆₀Ba₄₀ oxide", "nominal_atomic_percent": {"Ba": 15.38, "O": 61.54, "Si": 23.08}, "how_its_cells_were_made": "The learned potential PET-MAD-S 1.6 cooled 6 melts of about 100 atoms (starting temperature 3700 to 4400 K) at 81 to 96 K/ps, with its pressure corrected to DFT's, to 45% of their starting temperature, and then to 300 K in a few ps. VASP, in r²SCAN+rVV10 without spin, then relaxed each glass's atoms and volume at 0 K. Springs kept the hot anions from pairing. So fast a quench leaves more disorder than a real glass has, and the composition may really crystallise or unmix.", "cell": "Number 4 of 6. One cell's values scatter about the glass's.", "atoms_in_the_cell": {"Ba": 15, "O": 61, "Si": 23}, "structure": {"method": "A learned potential's quench, last relaxed in r²SCAN+rVV10 by our DFT code.", "cubic_cell_side_angstrom": 11.706, "positions_angstrom": {"Ba": [[8.29, 7.64, 0.75], [4.33, 1.95, 4.35], [7.82, 1.85, 6.05], [6.08, 1.55, 10.55], [9.98, 8.46, 7.34], [2.49, 9.51, 3.42], [2.95, 3.65, 0.99], [6.92, 10.31, 4.21], [0.88, 5.96, 5.83], [11.65, 1.74, 4.1], [9.59, 11.37, 10.87], [11.57, 5.93, 9.98], [3.24, 8.54, 7.33], [2.54, 11.25, 11.52], [11.03, 5.37, 2.46]], "O": [[3.58, 1.9, 10.67], [5.11, 8.78, 9.37], [4.5, 5.16, 4.14], [7.4, 10.35, 9.87], [3.36, 3.98, 9.15], [3.54, 6.54, 2.06], [0.17, 9.51, 11.06], [4.52, 6.31, 8.95], [1.51, 9.76, 5.84], [8.89, 6.72, 3.05], [0.49, 2.92, 1.61], [2.09, 6.07, 8.06], [5.58, 0.39, 6.17], [2.13, 0.38, 4.66], [11.16, 7.28, 0.7], [7.53, 5.13, 8.85], [5.04, 2.33, 1.85], [6.61, 6.95, 10.37], [5.18, 10.56, 11.26], [1.97, 4.9, 3.45], [5.7, 8.73, 6.03], [10.41, 5.78, 7.4], [9.48, 9.94, 1.11], [9.3, 4.75, 0.67], [1.97, 8.34, 0.86], [0.38, 8.1, 8.74], [9.19, 3.42, 7.81], [10.86, 1.32, 8.8], [10.71, 3.7, 5.64], [10.71, 7.36, 4.9], [8.12, 7.98, 5.34], [11.27, 10.53, 8.74], [7.5, 2.7, 1.12], [2.05, 5.8, 11.68], [4.17, 1.78, 8.02], [6.88, 1.33, 3.54], [9.14, 7.19, 9.75], [0.32, 0.69, 0.04], [0.09, 9.51, 2.1], [9.64, 11.55, 6.9], [0.11, 3.07, 10.64], [5.93, 3.5, 5.54], [9.9, 2.12, 0.49], [8.37, 3.17, 10.41], [6.6, 0.27, 1.15], [2.82, 7.22, 4.54], [4.06, 4.98, 6.73], [2.17, 9.98, 9.38], [4.19, 7.39, 11.42], [9.44, 9.28, 3.62], [5.16, 11.25, 8.74], [6.88, 2.54, 8.42], [6.44, 9.39, 1.77], [1.7, 1.88, 8.87], [10.43, 11.64, 3.08], [4.25, 10.91, 2.0], [6.31, 6.11, 5.87], [0.56, 0.4, 6.75], [7.37, 7.53, 7.8], [3.18, 11.33, 6.98], [0.03, 3.72, 8.12]], "Si": [[0.3, 8.61, 0.73], [11.54, 2.16, 0.35], [0.67, 9.48, 9.45], [8.78, 3.31, 0.31], [5.84, 10.17, 9.78], [5.07, 7.32, 10.08], [1.82, 11.31, 6.04], [7.76, 6.7, 9.17], [10.26, 10.18, 2.48], [3.46, 5.3, 8.21], [7.97, 3.59, 8.87], [6.52, 1.7, 2.02], [5.62, 10.61, 1.19], [5.26, 4.92, 5.59], [9.33, 7.72, 4.19], [10.97, 0.08, 7.7], [10.45, 4.22, 7.14], [6.78, 7.59, 6.25], [2.89, 6.97, 0.62], [0.23, 2.48, 9.12], [3.21, 2.37, 9.18], [3.18, 5.98, 3.59], [4.59, 0.32, 7.42]]}}, "density": {"method": "The volume that VASP's r²SCAN+rVV10 gave after the learned potential's quench.", "known_error": "It was 4% from the measured density (root mean square) in 45 oxide glasses and dense films.", "g_per_cm3": 3.81}, "thermal_conductivity": {"method": "Calculated by the harmonic theory of Allen and Feldman, in r²SCAN+rVV10 without spin, by our plane-wave PAW DFT code. That relaxed the cell's atoms again at its volume, to 0.003 eV/Å, and found its force constants by perturbation theory, at 500 eV and Γ. They were interpolated to 4×4×4 wavevectors, with the long-ranged forces of the Born charges. A mode's diffusivity sums its couplings to the others by the heat flux, and we gave that sum's delta function a Gaussian's standard deviation of 1.2 meV, which is four spacings of the lower half of the modes. The modes have Bose–Einstein statistics, and the structure is frozen at every temperature. Anharmonicity, the long free paths of sound waves, any electrons' heat and a film's interfaces are left out.", "known_error": "It usually reads low, and it failed its check on films. For about 55 bulk oxide glasses at room temperature, it gave a median 0.8 of the measured value, and 0.65 to 1.1 for eight in ten. About a quarter of those were measured as diffusivities, which we multiplied by our own heat capacities. For 19 oxide and nitride films the median was 0.8 too, but that range was 0.5 to 1.6, and it predicted the changes between one laboratory's films no better than assuming none. In–Zn and In–Ga–Zn oxides read 0.45 to 0.75, and no oxide of Hf or Zr could be checked. Other temperatures are nearly unchecked, and the cold values can be much lower still, as Si₃N₄'s was at 100 K.", "cautions": ["Some of these results are doubtful; see the notes after them."], "at_300_k_w_per_m_k": 0.546, "along_x_y_and_z_at_300_k_w_per_m_k": [0.542, 0.539, 0.559], "by_temperature_w_per_m_k": {"100 K": 0.326, "150 K": 0.411, "200 K": 0.47, "250 K": 0.513, "300 K": 0.546, "400 K": 0.592, "500 K": 0.622, "600 K": 0.641}, "notes_on_the_results": {"cautions": ["In this cell, some interpolated modes away from Γ are imaginary, and are left out."]}}, "dielectric_response": {"method": "Perturbation theory in r²SCAN+rVV10 by our DFT code, on a shifted 2×2×2 mesh, with the ions' part from the harmonic modes at Γ. One soft mode can dominate that part in a cell.", "known_error": "These weren't themselves checked against measurements. In 356 oxide cells both constants were a median 2% above those of a method in VASP, whose static constant erred by about 25% against measured oxides. That one was 1.6 to 1.8 times too high for five of nine films with much La or Zr, and only 0.4 to 0.6 of the four highest measured constants, those of Nb₂O₅, SrTa₂O₆, LaLuO₃ and a bismuth borate.", "electronic_dielectric_constant": 2.67, "static_dielectric_constant": 9.5, "mean_born_charges_e": {"Ba": 2.61, "O": -1.83, "Si": 3.15}}, "run_times": ["r²SCAN+rVV10 relaxation, perturbation theory with a field and Allen–Feldman sums in our DFT code (99 atoms): 536 s on 16 vCPUs (AMD EPYC)."]}